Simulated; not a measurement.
{"series": "H at the N vacancy of Al₀.₂₅Ga₀.₇₅N in a stack of Si₃N₄ on the polar faces of Al₀.₂₅Ga₀.₇₅N, by its depth at interface 1, the metal face, (0001), of Al₀.₂₅Ga₀.₇₅N under Si₃N₄", "what_changes": "its depth, and with it the local bonds and strain, which differ from site to site", "about": "These values are gathered from the members' own records, and the series may have further members that aren't given here. A pair of members is compared in the methods that have both. The methods disagree on it if two put it in opposite orders, each by more than any stated margin, and it's otherwise too close to tell if one is within that margin. Signs are counted likewise. A percentage is null where the mean size is within the margin. Agreement between methods doesn't show that they're right.", "quantities": [{"quantity": "the binding energy against the free atoms or radicals, in eV, with the Fermi level at mid-gap in Al₀.₂₅Ga₀.₇₅N", "methods_and_checks": ["Plane-wave PAW DFT, with waves that fade out about a cutoff of 510 eV and end at 561, the one k-point (¼, ¼, ¼) and 0.01 eV of Gaussian smearing. The meta-GGA r²SCAN and the screened hybrid HSE06 each relaxed all the atoms, at a fixed lattice. The learned potential PET-MAD proposed the forms. Each defect is in its lowest held charge, and a group such as OH is whole unless a note says otherwise. A layer's band edges are calculated apart, in the same functional on a k-mesh, and lined up by the potential at its inner atoms. They are the bulk material's, and lack a thin layer's confinement, though a monolayer's are those of the lone sheet. A crystal's have r²SCAN's shift from spin–orbit coupling, which nothing else has, and a glass's lie in the tails of its bands. Against 10 measured activation energies of H₂'s reaction with dangling bonds and of the H's loss, with zero-point terms, HSE06 was 0.35 eV off on average (16% of their size). That missed our marks, but beat predicting no change between like cases. The others' mean misses were: HISS 0.36 eV (17%), r²SCAN 0.39 eV (18%). At the Si and Ge of a channel, its barriers counted from H₂ in the gas were on average 0.33 eV too low (21%), and its energies to free an H atom 0.48 eV too high (18%). Some of the measured barriers count from H₂ dissolved in the oxide, which could move that first error by 0.1 eV (6%) either way. Those are all in Si, SiGe, SiC or SiO₂, and no other material's, passivant's or step's energy was checked. r²SCAN's anharmonic X–H stretches were on average 2.6% from 12 measured ones, some of them on free surfaces. That failed our check, as it did no better between like cases than predicting no change. Against 10 measured levels of dangling bonds at Si and SiC under SiO₂, HSE06 was 0.58 eV off on average (28% of the gap). That failed our check, as it did no better between like cases than predicting no change. On Si its +1/0 levels were on average 0.31 eV too low (28%), and its 0/−1 levels 0.13 eV too high (12%). On SiC those of a C adatom over a second-layer C, which may not be the measured centre, were 2.01 eV too high (62%). On the hollow site, which was tried afterwards, its +1/0 level was 0.43 eV too low (13%), and its 0/−1 level 0.92 eV too high (28%). Against 46 measured levels of main-group defects in bulk crystals, placed in the middle of such stacks' channels, HSE06 gave a value for 43, and was 0.13 eV off on average (7% of the gap). That missed our marks, but beat predicting no change between like cases. Against 24 measured levels of transition metals placed likewise, HSE06 was 0.18 eV off on average (13% of the gap). That passed our check. Against 9 measured levels in insulators, which are less surely assigned, HSE06 gave a value for 7, and was 0.54 eV off on average (8% of the insulator's calculated gap), mostly too low. That missed our marks, but beat predicting no change between like cases. Against 36 measured valence offsets at insulators, HSE06 was 0.73 eV off on average (36% of their size), mostly too low. That missed our marks, but beat predicting no change between like cases. HSE06's isotropic hyperfine couplings were a median of 22% from 9 measured ones. That missed our marks, but beat predicting no change between like cases. For Si₃N₄ on the polar faces of Al₀.₂₅Ga₀.₇₅N, the HSE06 barrier for holes from Al₀.₂₅Ga₀.₇₅N into amorphous Si₃N₄, at its (0001) face, is 0.83 eV (19% of the latter layer's calculated gap) under one laboratory's measurement. For Si₃N₄ on the polar faces of Al₀.₂₅Ga₀.₇₅N, the HSE06 barrier for electrons from Al₀.₂₅Ga₀.₇₅N into amorphous Si₃N₄, at its (0001) face, is 0.70 eV (94%) over one laboratory's measurement. At the nitride's K centre (a dangling bond on Si with three N behind it), HSE06 had the neutral's spin on that Si, as measured, at 6 of 6 sites, and the measured negative U at 2 of 6 sites (with no value at 1). The mean of its two levels was 1.22 eV too low (27% of the gap). This is no independent check. "], "members": [{"member": "at a depth of 1.4 Å (N133, which was bonded to four Ga)", "note": "At mid-gap HSE06 has the charge +1 when bare, and +2 with the passivant. In HSE06's charge +4 the passivant has left the vacancy's neighbours, and bonds only to N242. That charge's energies and levels are those of the open vacancy with the passivant beside it. In HSE06's charge +3 the passivant has left the vacancy's neighbours, and bonds only to N253. That charge's energies and levels are those of the open vacancy with the passivant beside it. In HSE06's charge +2 the passivant has left the vacancy's neighbours, and bonds only to N243. That charge's energies and levels are those of the open vacancy with the passivant beside it. In HSE06's charge +1 the passivant has left the vacancy's neighbours, and bonds only to N253. That charge's energies and levels are those of the open vacancy with the passivant beside it. With the passivant: In charge +3 the atoms ended in different forms in HSE06 and r²SCAN, so part of their difference is one of structure.", "HSE06": 2.75, "HISS": 2.74, "r²SCAN": 2.62}, {"member": "at a depth of 3.9 Å (N104, which was bonded to four Ga)", "note": "At mid-gap HSE06 has the charge +1 when bare, and +2 with the passivant. In HSE06's charge +2 the passivant is beyond a covalent bond's length from every atom of the stack.", "HSE06": 2.06, "HISS": 2.18, "r²SCAN": 2.0}, {"member": "at a depth of 6.4 Å (N63, which was bonded to two Al and two Ga)", "note": "At mid-gap HSE06 has the charge +1 when bare, and +2 with the passivant. In HSE06's charge +2 the passivant is beyond a covalent bond's length from every atom of the stack. Bare: In charge −1 the atoms ended in different forms in HSE06 and r²SCAN, so part of their difference is one of structure.", "HSE06": 2.1, "HISS": 2.21, "r²SCAN": 2.06}], "agreement": {"margin": 0.05, "all methods": {"on_each_member's_sign": {"agree": 3, "disagree": 0}, "on_each_pair's_order": {"agree": 2, "disagree": 0, "too_close_to_tell": 1}}, "HISS against HSE06": {"on_each_member's_sign": {"agree": 3, "disagree": 0}, "on_each_pair's_order": {"agree": 2, "disagree": 0, "too_close_to_tell": 1}, "mean_difference": 0.0733, "mean_absolute_difference_as_percent_of_the_mean_size": 3.5, "mean_absolute_difference_in_changes_between_members_as_percent_of_their_mean_size": 18.8}, "r²SCAN against HSE06": {"on_each_member's_sign": {"agree": 3, "disagree": 0}, "on_each_pair's_order": {"agree": 2, "disagree": 0, "too_close_to_tell": 1}, "mean_difference": -0.0767, "mean_absolute_difference_as_percent_of_the_mean_size": 3.3, "mean_absolute_difference_in_changes_between_members_as_percent_of_their_mean_size": 13.0}}}, {"quantity": "the energy that passivation takes up, in eV, with atoms exchanged with their elements and the Fermi level at mid-gap in Al₀.₂₅Ga₀.₇₅N", "methods_and_checks": ["Plane-wave PAW DFT, with waves that fade out about a cutoff of 510 eV and end at 561, the one k-point (¼, ¼, ¼) and 0.01 eV of Gaussian smearing. The meta-GGA r²SCAN and the screened hybrid HSE06 each relaxed all the atoms, at a fixed lattice. The learned potential PET-MAD proposed the forms. Each defect is in its lowest held charge, and a group such as OH is whole unless a note says otherwise. A layer's band edges are calculated apart, in the same functional on a k-mesh, and lined up by the potential at its inner atoms. They are the bulk material's, and lack a thin layer's confinement, though a monolayer's are those of the lone sheet. A crystal's have r²SCAN's shift from spin–orbit coupling, which nothing else has, and a glass's lie in the tails of its bands. Against 10 measured activation energies of H₂'s reaction with dangling bonds and of the H's loss, with zero-point terms, HSE06 was 0.35 eV off on average (16% of their size). That missed our marks, but beat predicting no change between like cases. The others' mean misses were: HISS 0.36 eV (17%), r²SCAN 0.39 eV (18%). At the Si and Ge of a channel, its barriers counted from H₂ in the gas were on average 0.33 eV too low (21%), and its energies to free an H atom 0.48 eV too high (18%). Some of the measured barriers count from H₂ dissolved in the oxide, which could move that first error by 0.1 eV (6%) either way. Those are all in Si, SiGe, SiC or SiO₂, and no other material's, passivant's or step's energy was checked. r²SCAN's anharmonic X–H stretches were on average 2.6% from 12 measured ones, some of them on free surfaces. That failed our check, as it did no better between like cases than predicting no change. Against 10 measured levels of dangling bonds at Si and SiC under SiO₂, HSE06 was 0.58 eV off on average (28% of the gap). That failed our check, as it did no better between like cases than predicting no change. On Si its +1/0 levels were on average 0.31 eV too low (28%), and its 0/−1 levels 0.13 eV too high (12%). On SiC those of a C adatom over a second-layer C, which may not be the measured centre, were 2.01 eV too high (62%). On the hollow site, which was tried afterwards, its +1/0 level was 0.43 eV too low (13%), and its 0/−1 level 0.92 eV too high (28%). Against 46 measured levels of main-group defects in bulk crystals, placed in the middle of such stacks' channels, HSE06 gave a value for 43, and was 0.13 eV off on average (7% of the gap). That missed our marks, but beat predicting no change between like cases. Against 24 measured levels of transition metals placed likewise, HSE06 was 0.18 eV off on average (13% of the gap). That passed our check. Against 9 measured levels in insulators, which are less surely assigned, HSE06 gave a value for 7, and was 0.54 eV off on average (8% of the insulator's calculated gap), mostly too low. That missed our marks, but beat predicting no change between like cases. Against 36 measured valence offsets at insulators, HSE06 was 0.73 eV off on average (36% of their size), mostly too low. That missed our marks, but beat predicting no change between like cases. HSE06's isotropic hyperfine couplings were a median of 22% from 9 measured ones. That missed our marks, but beat predicting no change between like cases. For Si₃N₄ on the polar faces of Al₀.₂₅Ga₀.₇₅N, the HSE06 barrier for holes from Al₀.₂₅Ga₀.₇₅N into amorphous Si₃N₄, at its (0001) face, is 0.83 eV (19% of the latter layer's calculated gap) under one laboratory's measurement. For Si₃N₄ on the polar faces of Al₀.₂₅Ga₀.₇₅N, the HSE06 barrier for electrons from Al₀.₂₅Ga₀.₇₅N into amorphous Si₃N₄, at its (0001) face, is 0.70 eV (94%) over one laboratory's measurement. At the nitride's K centre (a dangling bond on Si with three N behind it), HSE06 had the neutral's spin on that Si, as measured, at 6 of 6 sites, and the measured negative U at 2 of 6 sites (with no value at 1). The mean of its two levels was 1.22 eV too low (27% of the gap). This is no independent check. "], "members": [{"member": "at a depth of 1.4 Å (N133, which was bonded to four Ga)", "note": "At mid-gap HSE06 has the charge +1 when bare, and +2 with the passivant. In HSE06's charge +4 the passivant has left the vacancy's neighbours, and bonds only to N242. That charge's energies and levels are those of the open vacancy with the passivant beside it. In HSE06's charge +3 the passivant has left the vacancy's neighbours, and bonds only to N253. That charge's energies and levels are those of the open vacancy with the passivant beside it. In HSE06's charge +2 the passivant has left the vacancy's neighbours, and bonds only to N243. That charge's energies and levels are those of the open vacancy with the passivant beside it. In HSE06's charge +1 the passivant has left the vacancy's neighbours, and bonds only to N253. That charge's energies and levels are those of the open vacancy with the passivant beside it. With the passivant: In charge +3 the atoms ended in different forms in HSE06 and r²SCAN, so part of their difference is one of structure.", "HSE06": -0.49, "HISS": -0.48, "r²SCAN": -0.28}, {"member": "at a depth of 3.9 Å (N104, which was bonded to four Ga)", "note": "At mid-gap HSE06 has the charge +1 when bare, and +2 with the passivant. In HSE06's charge +2 the passivant is beyond a covalent bond's length from every atom of the stack.", "HSE06": 0.2, "HISS": 0.08, "r²SCAN": 0.34}, {"member": "at a depth of 6.4 Å (N63, which was bonded to two Al and two Ga)", "note": "At mid-gap HSE06 has the charge +1 when bare, and +2 with the passivant. In HSE06's charge +2 the passivant is beyond a covalent bond's length from every atom of the stack. Bare: In charge −1 the atoms ended in different forms in HSE06 and r²SCAN, so part of their difference is one of structure.", "HSE06": 0.16, "HISS": 0.05, "r²SCAN": 0.27}], "agreement": {"margin": 0.05, "all methods": {"on_each_member's_sign": {"agree": 2, "disagree": 0, "too_close_to_tell": 1}, "on_each_pair's_order": {"agree": 2, "disagree": 0, "too_close_to_tell": 1}}, "HISS against HSE06": {"on_each_member's_sign": {"agree": 2, "disagree": 0, "too_close_to_tell": 1}, "on_each_pair's_order": {"agree": 2, "disagree": 0, "too_close_to_tell": 1}, "mean_difference": -0.0733, "mean_absolute_difference_as_percent_of_the_mean_size": 28.2, "mean_absolute_difference_in_changes_between_members_as_percent_of_their_mean_size": 18.8}, "r²SCAN against HSE06": {"on_each_member's_sign": {"agree": 3, "disagree": 0}, "on_each_pair's_order": {"agree": 2, "disagree": 0, "too_close_to_tell": 1}, "mean_difference": 0.153, "mean_absolute_difference_as_percent_of_the_mean_size": 54.1, "mean_absolute_difference_in_changes_between_members_as_percent_of_their_mean_size": 14.5}}}, {"quantity": "the level +2/+1 with the passivant, in eV over the valence edge of Al₀.₂₅Ga₀.₇₅N", "methods_and_checks": ["Plane-wave PAW DFT, with waves that fade out about a cutoff of 510 eV and end at 561, the one k-point (¼, ¼, ¼) and 0.01 eV of Gaussian smearing. The meta-GGA r²SCAN and the screened hybrid HSE06 each relaxed all the atoms, at a fixed lattice. The learned potential PET-MAD proposed the forms. Each defect is in its lowest held charge, and a group such as OH is whole unless a note says otherwise. A layer's band edges are calculated apart, in the same functional on a k-mesh, and lined up by the potential at its inner atoms. They are the bulk material's, and lack a thin layer's confinement, though a monolayer's are those of the lone sheet. A crystal's have r²SCAN's shift from spin–orbit coupling, which nothing else has, and a glass's lie in the tails of its bands. Against 10 measured activation energies of H₂'s reaction with dangling bonds and of the H's loss, with zero-point terms, HSE06 was 0.35 eV off on average (16% of their size). That missed our marks, but beat predicting no change between like cases. The others' mean misses were: HISS 0.36 eV (17%), r²SCAN 0.39 eV (18%). At the Si and Ge of a channel, its barriers counted from H₂ in the gas were on average 0.33 eV too low (21%), and its energies to free an H atom 0.48 eV too high (18%). Some of the measured barriers count from H₂ dissolved in the oxide, which could move that first error by 0.1 eV (6%) either way. Those are all in Si, SiGe, SiC or SiO₂, and no other material's, passivant's or step's energy was checked. r²SCAN's anharmonic X–H stretches were on average 2.6% from 12 measured ones, some of them on free surfaces. That failed our check, as it did no better between like cases than predicting no change. Against 10 measured levels of dangling bonds at Si and SiC under SiO₂, HSE06 was 0.58 eV off on average (28% of the gap). That failed our check, as it did no better between like cases than predicting no change. On Si its +1/0 levels were on average 0.31 eV too low (28%), and its 0/−1 levels 0.13 eV too high (12%). On SiC those of a C adatom over a second-layer C, which may not be the measured centre, were 2.01 eV too high (62%). On the hollow site, which was tried afterwards, its +1/0 level was 0.43 eV too low (13%), and its 0/−1 level 0.92 eV too high (28%). Against 46 measured levels of main-group defects in bulk crystals, placed in the middle of such stacks' channels, HSE06 gave a value for 43, and was 0.13 eV off on average (7% of the gap). That missed our marks, but beat predicting no change between like cases. Against 24 measured levels of transition metals placed likewise, HSE06 was 0.18 eV off on average (13% of the gap). That passed our check. Against 9 measured levels in insulators, which are less surely assigned, HSE06 gave a value for 7, and was 0.54 eV off on average (8% of the insulator's calculated gap), mostly too low. That missed our marks, but beat predicting no change between like cases. Against 36 measured valence offsets at insulators, HSE06 was 0.73 eV off on average (36% of their size), mostly too low. That missed our marks, but beat predicting no change between like cases. HSE06's isotropic hyperfine couplings were a median of 22% from 9 measured ones. That missed our marks, but beat predicting no change between like cases. For Si₃N₄ on the polar faces of Al₀.₂₅Ga₀.₇₅N, the HSE06 barrier for holes from Al₀.₂₅Ga₀.₇₅N into amorphous Si₃N₄, at its (0001) face, is 0.83 eV (19% of the latter layer's calculated gap) under one laboratory's measurement. For Si₃N₄ on the polar faces of Al₀.₂₅Ga₀.₇₅N, the HSE06 barrier for electrons from Al₀.₂₅Ga₀.₇₅N into amorphous Si₃N₄, at its (0001) face, is 0.70 eV (94%) over one laboratory's measurement. At the nitride's K centre (a dangling bond on Si with three N behind it), HSE06 had the neutral's spin on that Si, as measured, at 6 of 6 sites, and the measured negative U at 2 of 6 sites (with no value at 1). The mean of its two levels was 1.22 eV too low (27% of the gap). This is no independent check. "], "members": [{"member": "at a depth of 1.4 Å (N133, which was bonded to four Ga)", "note": "In HSE06's charge +4 the passivant has left the vacancy's neighbours, and bonds only to N242. That charge's energies and levels are those of the open vacancy with the passivant beside it. In HSE06's charge +3 the passivant has left the vacancy's neighbours, and bonds only to N253. That charge's energies and levels are those of the open vacancy with the passivant beside it. In HSE06's charge +2 the passivant has left the vacancy's neighbours, and bonds only to N243. That charge's energies and levels are those of the open vacancy with the passivant beside it. In HSE06's charge +1 the passivant has left the vacancy's neighbours, and bonds only to N253. That charge's energies and levels are those of the open vacancy with the passivant beside it. With the passivant: In charge +3 the atoms ended in different forms in HSE06 and r²SCAN, so part of their difference is one of structure.", "HSE06": 2.76, "HISS": 3.25, "TASK": 2.28, "r²SCAN": 2.09}, {"member": "at a depth of 3.9 Å (N104, which was bonded to four Ga)", "note": "In HSE06 these two charges are never the lowest together. In HSE06's charge +2 the passivant is beyond a covalent bond's length from every atom of the stack.", "HSE06": 2.49, "HISS": 2.99, "TASK": 2.11, "r²SCAN": 1.84}, {"member": "at a depth of 6.4 Å (N63, which was bonded to two Al and two Ga)", "note": "In HSE06 these two charges are never the lowest together. In HSE06's charge +2 the passivant is beyond a covalent bond's length from every atom of the stack. Bare: In charge −1 the atoms ended in different forms in HSE06 and r²SCAN, so part of their difference is one of structure.", "HSE06": 2.53, "HISS": 3.02, "TASK": 2.13, "r²SCAN": 1.9}], "agreement": {"margin": 0.05, "HISS against HSE06": {"on_each_member's_sign": {"agree": 3, "disagree": 0}, "on_each_pair's_order": {"agree": 2, "disagree": 0, "too_close_to_tell": 1}, "mean_difference": 0.493, "mean_absolute_difference_as_percent_of_the_mean_size": 19.0, "mean_absolute_difference_in_changes_between_members_as_percent_of_their_mean_size": 3.7}, "TASK against HSE06": {"on_each_member's_sign": {"agree": 3, "disagree": 0}, "on_each_pair's_order": {"agree": 2, "disagree": 0, "too_close_to_tell": 1}, "mean_difference": -0.42, "mean_absolute_difference_as_percent_of_the_mean_size": 16.2, "mean_absolute_difference_in_changes_between_members_as_percent_of_their_mean_size": 37.0}, "r²SCAN against HSE06": {"on_each_member's_sign": {"agree": 3, "disagree": 0}, "on_each_pair's_order": {"agree": 2, "disagree": 0, "too_close_to_tell": 1}, "mean_difference": -0.65, "mean_absolute_difference_as_percent_of_the_mean_size": 25.1, "mean_absolute_difference_in_changes_between_members_as_percent_of_their_mean_size": 14.8}}}, {"quantity": "the level +1/0 with the passivant, in eV over the valence edge of Al₀.₂₅Ga₀.₇₅N", "methods_and_checks": ["Plane-wave PAW DFT, with waves that fade out about a cutoff of 510 eV and end at 561, the one k-point (¼, ¼, ¼) and 0.01 eV of Gaussian smearing. The meta-GGA r²SCAN and the screened hybrid HSE06 each relaxed all the atoms, at a fixed lattice. The learned potential PET-MAD proposed the forms. Each defect is in its lowest held charge, and a group such as OH is whole unless a note says otherwise. A layer's band edges are calculated apart, in the same functional on a k-mesh, and lined up by the potential at its inner atoms. They are the bulk material's, and lack a thin layer's confinement, though a monolayer's are those of the lone sheet. A crystal's have r²SCAN's shift from spin–orbit coupling, which nothing else has, and a glass's lie in the tails of its bands. Against 10 measured activation energies of H₂'s reaction with dangling bonds and of the H's loss, with zero-point terms, HSE06 was 0.35 eV off on average (16% of their size). That missed our marks, but beat predicting no change between like cases. The others' mean misses were: HISS 0.36 eV (17%), r²SCAN 0.39 eV (18%). At the Si and Ge of a channel, its barriers counted from H₂ in the gas were on average 0.33 eV too low (21%), and its energies to free an H atom 0.48 eV too high (18%). Some of the measured barriers count from H₂ dissolved in the oxide, which could move that first error by 0.1 eV (6%) either way. Those are all in Si, SiGe, SiC or SiO₂, and no other material's, passivant's or step's energy was checked. r²SCAN's anharmonic X–H stretches were on average 2.6% from 12 measured ones, some of them on free surfaces. That failed our check, as it did no better between like cases than predicting no change. Against 10 measured levels of dangling bonds at Si and SiC under SiO₂, HSE06 was 0.58 eV off on average (28% of the gap). That failed our check, as it did no better between like cases than predicting no change. On Si its +1/0 levels were on average 0.31 eV too low (28%), and its 0/−1 levels 0.13 eV too high (12%). On SiC those of a C adatom over a second-layer C, which may not be the measured centre, were 2.01 eV too high (62%). On the hollow site, which was tried afterwards, its +1/0 level was 0.43 eV too low (13%), and its 0/−1 level 0.92 eV too high (28%). Against 46 measured levels of main-group defects in bulk crystals, placed in the middle of such stacks' channels, HSE06 gave a value for 43, and was 0.13 eV off on average (7% of the gap). That missed our marks, but beat predicting no change between like cases. Against 24 measured levels of transition metals placed likewise, HSE06 was 0.18 eV off on average (13% of the gap). That passed our check. Against 9 measured levels in insulators, which are less surely assigned, HSE06 gave a value for 7, and was 0.54 eV off on average (8% of the insulator's calculated gap), mostly too low. That missed our marks, but beat predicting no change between like cases. Against 36 measured valence offsets at insulators, HSE06 was 0.73 eV off on average (36% of their size), mostly too low. That missed our marks, but beat predicting no change between like cases. HSE06's isotropic hyperfine couplings were a median of 22% from 9 measured ones. That missed our marks, but beat predicting no change between like cases. For Si₃N₄ on the polar faces of Al₀.₂₅Ga₀.₇₅N, the HSE06 barrier for holes from Al₀.₂₅Ga₀.₇₅N into amorphous Si₃N₄, at its (0001) face, is 0.83 eV (19% of the latter layer's calculated gap) under one laboratory's measurement. For Si₃N₄ on the polar faces of Al₀.₂₅Ga₀.₇₅N, the HSE06 barrier for electrons from Al₀.₂₅Ga₀.₇₅N into amorphous Si₃N₄, at its (0001) face, is 0.70 eV (94%) over one laboratory's measurement. At the nitride's K centre (a dangling bond on Si with three N behind it), HSE06 had the neutral's spin on that Si, as measured, at 6 of 6 sites, and the measured negative U at 2 of 6 sites (with no value at 1). The mean of its two levels was 1.22 eV too low (27% of the gap). This is no independent check. "], "members": [{"member": "at a depth of 1.4 Å (N133, which was bonded to four Ga)", "note": "In HSE06's charge +4 the passivant has left the vacancy's neighbours, and bonds only to N242. That charge's energies and levels are those of the open vacancy with the passivant beside it. In HSE06's charge +3 the passivant has left the vacancy's neighbours, and bonds only to N253. That charge's energies and levels are those of the open vacancy with the passivant beside it. In HSE06's charge +2 the passivant has left the vacancy's neighbours, and bonds only to N243. That charge's energies and levels are those of the open vacancy with the passivant beside it. In HSE06's charge +1 the passivant has left the vacancy's neighbours, and bonds only to N253. That charge's energies and levels are those of the open vacancy with the passivant beside it. With the passivant: In charge +3 the atoms ended in different forms in HSE06 and r²SCAN, so part of their difference is one of structure.", "HSE06": 2.8, "HISS": 3.15, "TASK": 2.16, "r²SCAN": 2.18}, {"member": "at a depth of 3.9 Å (N104, which was bonded to four Ga)", "note": "In HSE06 these two charges are never the lowest together. In HSE06's charge +2 the passivant is beyond a covalent bond's length from every atom of the stack.", "HSE06": 1.97, "HISS": 2.46, "TASK": 1.5, "r²SCAN": 1.41}, {"member": "at a depth of 6.4 Å (N63, which was bonded to two Al and two Ga)", "note": "In HSE06 these two charges are never the lowest together. In HSE06's charge +2 the passivant is beyond a covalent bond's length from every atom of the stack. Bare: In charge −1 the atoms ended in different forms in HSE06 and r²SCAN, so part of their difference is one of structure.", "HSE06": 2.05, "HISS": 2.51, "TASK": 1.59, "r²SCAN": 1.51}], "agreement": {"margin": 0.05, "HISS against HSE06": {"on_each_member's_sign": {"agree": 3, "disagree": 0}, "on_each_pair's_order": {"agree": 2, "disagree": 0, "too_close_to_tell": 1}, "mean_difference": 0.433, "mean_absolute_difference_as_percent_of_the_mean_size": 19.1, "mean_absolute_difference_in_changes_between_members_as_percent_of_their_mean_size": 16.9}, "TASK against HSE06": {"on_each_member's_sign": {"agree": 3, "disagree": 0}, "on_each_pair's_order": {"agree": 3, "disagree": 0}, "mean_difference": -0.523, "mean_absolute_difference_as_percent_of_the_mean_size": 23.0, "mean_absolute_difference_in_changes_between_members_as_percent_of_their_mean_size": 21.7}, "r²SCAN against HSE06": {"on_each_member's_sign": {"agree": 3, "disagree": 0}, "on_each_pair's_order": {"agree": 3, "disagree": 0}, "mean_difference": -0.573, "mean_absolute_difference_as_percent_of_the_mean_size": 25.2, "mean_absolute_difference_in_changes_between_members_as_percent_of_their_mean_size": 9.6}}}, {"quantity": "the level 0/−1 with the passivant, in eV over the valence edge of Al₀.₂₅Ga₀.₇₅N", "methods_and_checks": ["Plane-wave PAW DFT, with waves that fade out about a cutoff of 510 eV and end at 561, the one k-point (¼, ¼, ¼) and 0.01 eV of Gaussian smearing. The meta-GGA r²SCAN and the screened hybrid HSE06 each relaxed all the atoms, at a fixed lattice. The learned potential PET-MAD proposed the forms. Each defect is in its lowest held charge, and a group such as OH is whole unless a note says otherwise. A layer's band edges are calculated apart, in the same functional on a k-mesh, and lined up by the potential at its inner atoms. They are the bulk material's, and lack a thin layer's confinement, though a monolayer's are those of the lone sheet. A crystal's have r²SCAN's shift from spin–orbit coupling, which nothing else has, and a glass's lie in the tails of its bands. Against 10 measured activation energies of H₂'s reaction with dangling bonds and of the H's loss, with zero-point terms, HSE06 was 0.35 eV off on average (16% of their size). That missed our marks, but beat predicting no change between like cases. The others' mean misses were: HISS 0.36 eV (17%), r²SCAN 0.39 eV (18%). At the Si and Ge of a channel, its barriers counted from H₂ in the gas were on average 0.33 eV too low (21%), and its energies to free an H atom 0.48 eV too high (18%). Some of the measured barriers count from H₂ dissolved in the oxide, which could move that first error by 0.1 eV (6%) either way. Those are all in Si, SiGe, SiC or SiO₂, and no other material's, passivant's or step's energy was checked. r²SCAN's anharmonic X–H stretches were on average 2.6% from 12 measured ones, some of them on free surfaces. That failed our check, as it did no better between like cases than predicting no change. Against 10 measured levels of dangling bonds at Si and SiC under SiO₂, HSE06 was 0.58 eV off on average (28% of the gap). That failed our check, as it did no better between like cases than predicting no change. On Si its +1/0 levels were on average 0.31 eV too low (28%), and its 0/−1 levels 0.13 eV too high (12%). On SiC those of a C adatom over a second-layer C, which may not be the measured centre, were 2.01 eV too high (62%). On the hollow site, which was tried afterwards, its +1/0 level was 0.43 eV too low (13%), and its 0/−1 level 0.92 eV too high (28%). Against 46 measured levels of main-group defects in bulk crystals, placed in the middle of such stacks' channels, HSE06 gave a value for 43, and was 0.13 eV off on average (7% of the gap). That missed our marks, but beat predicting no change between like cases. Against 24 measured levels of transition metals placed likewise, HSE06 was 0.18 eV off on average (13% of the gap). That passed our check. Against 9 measured levels in insulators, which are less surely assigned, HSE06 gave a value for 7, and was 0.54 eV off on average (8% of the insulator's calculated gap), mostly too low. That missed our marks, but beat predicting no change between like cases. Against 36 measured valence offsets at insulators, HSE06 was 0.73 eV off on average (36% of their size), mostly too low. That missed our marks, but beat predicting no change between like cases. HSE06's isotropic hyperfine couplings were a median of 22% from 9 measured ones. That missed our marks, but beat predicting no change between like cases. For Si₃N₄ on the polar faces of Al₀.₂₅Ga₀.₇₅N, the HSE06 barrier for holes from Al₀.₂₅Ga₀.₇₅N into amorphous Si₃N₄, at its (0001) face, is 0.83 eV (19% of the latter layer's calculated gap) under one laboratory's measurement. For Si₃N₄ on the polar faces of Al₀.₂₅Ga₀.₇₅N, the HSE06 barrier for electrons from Al₀.₂₅Ga₀.₇₅N into amorphous Si₃N₄, at its (0001) face, is 0.70 eV (94%) over one laboratory's measurement. At the nitride's K centre (a dangling bond on Si with three N behind it), HSE06 had the neutral's spin on that Si, as measured, at 6 of 6 sites, and the measured negative U at 2 of 6 sites (with no value at 1). The mean of its two levels was 1.22 eV too low (27% of the gap). This is no independent check. "], "members": [{"member": "at a depth of 1.4 Å (N133, which was bonded to four Ga)", "note": "In HSE06's charge +4 the passivant has left the vacancy's neighbours, and bonds only to N242. That charge's energies and levels are those of the open vacancy with the passivant beside it. In HSE06's charge +3 the passivant has left the vacancy's neighbours, and bonds only to N253. That charge's energies and levels are those of the open vacancy with the passivant beside it. In HSE06's charge +2 the passivant has left the vacancy's neighbours, and bonds only to N243. That charge's energies and levels are those of the open vacancy with the passivant beside it. In HSE06's charge +1 the passivant has left the vacancy's neighbours, and bonds only to N253. That charge's energies and levels are those of the open vacancy with the passivant beside it. With the passivant: In charge +3 the atoms ended in different forms in HSE06 and r²SCAN, so part of their difference is one of structure.", "HSE06": 4.12, "HISS": 4.71, "TASK": 3.83, "r²SCAN": 3.48}, {"member": "at a depth of 3.9 Å (N104, which was bonded to four Ga)", "note": "In HSE06's charge +2 the passivant is beyond a covalent bond's length from every atom of the stack.", "HSE06": 3.94, "HISS": 4.49, "TASK": 3.63, "r²SCAN": 3.3}, {"member": "at a depth of 6.4 Å (N63, which was bonded to two Al and two Ga)", "note": "In HSE06's charge +2 the passivant is beyond a covalent bond's length from every atom of the stack. Bare: In charge −1 the atoms ended in different forms in HSE06 and r²SCAN, so part of their difference is one of structure.", "HSE06": 4.06, "HISS": 4.65, "TASK": 3.76, "r²SCAN": 3.42}], "agreement": {"margin": 0.05, "HISS against HSE06": {"on_each_member's_sign": {"agree": 3, "disagree": 0}, "on_each_pair's_order": {"agree": 3, "disagree": 0}, "mean_difference": 0.577, "mean_absolute_difference_as_percent_of_the_mean_size": 14.3, "mean_absolute_difference_in_changes_between_members_as_percent_of_their_mean_size": 22.2}, "TASK against HSE06": {"on_each_member's_sign": {"agree": 3, "disagree": 0}, "on_each_pair's_order": {"agree": 3, "disagree": 0}, "mean_difference": -0.3, "mean_absolute_difference_as_percent_of_the_mean_size": 7.4, "mean_absolute_difference_in_changes_between_members_as_percent_of_their_mean_size": 11.1}, "r²SCAN against HSE06": {"on_each_member's_sign": {"agree": 3, "disagree": 0}, "on_each_pair's_order": {"agree": 3, "disagree": 0}, "mean_difference": -0.64, "mean_absolute_difference_as_percent_of_the_mean_size": 15.8, "mean_absolute_difference_in_changes_between_members_as_percent_of_their_mean_size": 0.0}}}, {"quantity": "the level +2/0 with the passivant, in eV over the valence edge of Al₀.₂₅Ga₀.₇₅N", "methods_and_checks": ["Plane-wave PAW DFT, with waves that fade out about a cutoff of 510 eV and end at 561, the one k-point (¼, ¼, ¼) and 0.01 eV of Gaussian smearing. The meta-GGA r²SCAN and the screened hybrid HSE06 each relaxed all the atoms, at a fixed lattice. The learned potential PET-MAD proposed the forms. Each defect is in its lowest held charge, and a group such as OH is whole unless a note says otherwise. A layer's band edges are calculated apart, in the same functional on a k-mesh, and lined up by the potential at its inner atoms. They are the bulk material's, and lack a thin layer's confinement, though a monolayer's are those of the lone sheet. A crystal's have r²SCAN's shift from spin–orbit coupling, which nothing else has, and a glass's lie in the tails of its bands. Against 10 measured activation energies of H₂'s reaction with dangling bonds and of the H's loss, with zero-point terms, HSE06 was 0.35 eV off on average (16% of their size). That missed our marks, but beat predicting no change between like cases. The others' mean misses were: HISS 0.36 eV (17%), r²SCAN 0.39 eV (18%). At the Si and Ge of a channel, its barriers counted from H₂ in the gas were on average 0.33 eV too low (21%), and its energies to free an H atom 0.48 eV too high (18%). Some of the measured barriers count from H₂ dissolved in the oxide, which could move that first error by 0.1 eV (6%) either way. Those are all in Si, SiGe, SiC or SiO₂, and no other material's, passivant's or step's energy was checked. r²SCAN's anharmonic X–H stretches were on average 2.6% from 12 measured ones, some of them on free surfaces. That failed our check, as it did no better between like cases than predicting no change. Against 10 measured levels of dangling bonds at Si and SiC under SiO₂, HSE06 was 0.58 eV off on average (28% of the gap). That failed our check, as it did no better between like cases than predicting no change. On Si its +1/0 levels were on average 0.31 eV too low (28%), and its 0/−1 levels 0.13 eV too high (12%). On SiC those of a C adatom over a second-layer C, which may not be the measured centre, were 2.01 eV too high (62%). On the hollow site, which was tried afterwards, its +1/0 level was 0.43 eV too low (13%), and its 0/−1 level 0.92 eV too high (28%). Against 46 measured levels of main-group defects in bulk crystals, placed in the middle of such stacks' channels, HSE06 gave a value for 43, and was 0.13 eV off on average (7% of the gap). That missed our marks, but beat predicting no change between like cases. Against 24 measured levels of transition metals placed likewise, HSE06 was 0.18 eV off on average (13% of the gap). That passed our check. Against 9 measured levels in insulators, which are less surely assigned, HSE06 gave a value for 7, and was 0.54 eV off on average (8% of the insulator's calculated gap), mostly too low. That missed our marks, but beat predicting no change between like cases. Against 36 measured valence offsets at insulators, HSE06 was 0.73 eV off on average (36% of their size), mostly too low. That missed our marks, but beat predicting no change between like cases. HSE06's isotropic hyperfine couplings were a median of 22% from 9 measured ones. That missed our marks, but beat predicting no change between like cases. For Si₃N₄ on the polar faces of Al₀.₂₅Ga₀.₇₅N, the HSE06 barrier for holes from Al₀.₂₅Ga₀.₇₅N into amorphous Si₃N₄, at its (0001) face, is 0.83 eV (19% of the latter layer's calculated gap) under one laboratory's measurement. For Si₃N₄ on the polar faces of Al₀.₂₅Ga₀.₇₅N, the HSE06 barrier for electrons from Al₀.₂₅Ga₀.₇₅N into amorphous Si₃N₄, at its (0001) face, is 0.70 eV (94%) over one laboratory's measurement. At the nitride's K centre (a dangling bond on Si with three N behind it), HSE06 had the neutral's spin on that Si, as measured, at 6 of 6 sites, and the measured negative U at 2 of 6 sites (with no value at 1). The mean of its two levels was 1.22 eV too low (27% of the gap). This is no independent check. "], "members": [{"member": "at a depth of 3.9 Å (N104, which was bonded to four Ga)", "note": "In HSE06's charge +2 the passivant is beyond a covalent bond's length from every atom of the stack.", "HSE06": 2.23, "HISS": 2.72, "TASK": 1.8, "r²SCAN": 1.63}, {"member": "at a depth of 6.4 Å (N63, which was bonded to two Al and two Ga)", "note": "In HSE06's charge +2 the passivant is beyond a covalent bond's length from every atom of the stack. Bare: In charge −1 the atoms ended in different forms in HSE06 and r²SCAN, so part of their difference is one of structure.", "HSE06": 2.29, "HISS": 2.76, "TASK": 1.86, "r²SCAN": 1.71}], "agreement": {"margin": 0.05, "HISS against HSE06": {"on_each_member's_sign": {"agree": 2, "disagree": 0}, "on_each_pair's_order": {"agree": 0, "disagree": 0, "too_close_to_tell": 1}, "mean_difference": 0.48, "mean_absolute_difference_as_percent_of_the_mean_size": 21.2, "mean_absolute_difference_in_changes_between_members_as_percent_of_their_mean_size": 33.3}, "TASK against HSE06": {"on_each_member's_sign": {"agree": 2, "disagree": 0}, "on_each_pair's_order": {"agree": 1, "disagree": 0}, "mean_difference": -0.43, "mean_absolute_difference_as_percent_of_the_mean_size": 19.0, "mean_absolute_difference_in_changes_between_members_as_percent_of_their_mean_size": 0.0}, "r²SCAN against HSE06": {"on_each_member's_sign": {"agree": 2, "disagree": 0}, "on_each_pair's_order": {"agree": 1, "disagree": 0}, "mean_difference": -0.59, "mean_absolute_difference_as_percent_of_the_mean_size": 26.1, "mean_absolute_difference_in_changes_between_members_as_percent_of_their_mean_size": 33.3}}}]}